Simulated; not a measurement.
{"formula": "La2Y3Sc", "space_group": "C2/c", "property": "orbital make-up of the electronic states", "method": {"name": "r²SCAN, with Löwdin's projections of the states", "program": "our DFT code", "known_error": "In our tests on 61 crystals, our DFT code and VASP agreed within 0.05 eV on a centre and 1 point on a share nine times in ten, but another choice of orbitals often changes a share by 10 to 60% of itself, and typically moves a centre by 0.1 eV, or by 0.3 for an early metal's d and 0.7 for a metal's p."}, "notes": ["Our DFT code projects the states on free atoms' orbitals, made orthogonal by Löwdin's method, and our own script averages over energy, so counts and shares are approximate.", "The remaining notes are on the crystal's structure and ground state.", "r²SCAN can give a metal moments that are too large, or that the real one lacks, and can choose the wrong order."], "caution": "The crystal's structure or ground state is in some doubt; see the notes after the results.", "values": {"filled_shells": null, "shares_at_the_fermi_level_percent": null}, "structure": {"cell": {"a": 9.056, "b": 9.982, "c": 9.061, "beta": 100.66}, "sites": [["La", "8f", 0.1252, 0.2481, 0.1258], ["Y", "4e", 0, 0.9071, 0.25], ["Y", "8f", 0.2411, 0.4208, 0.5015], ["Sc", "4e", 0, 0.5813, 0.25]], "relaxed_in": "r²SCAN", "starting_structure": "a calculated one from the Alexandria database"}, "ground_state": {"method": "r²SCAN", "program": "our DFT code", "energy_above_hull_meV_per_atom": 94, "magnetic_order": "antiferromagnetic", "kind_of_order_is_decided_in_this_method": false}, "notes_on_the_results": {"notes": ["A run for this analysis departs from the ground state's: a moment differs by 0.25 μB. So one of the two isn't converged, or they are in different states. For that reason its figures, which follow, don't count as the crystal's values. Filled states per atom, of the shells that this analysis covers, with their centre, and in brackets their mean energies around the 10% and the 90% mark: La 5d, 2.5 electrons at −1.04 eV (−2.10 to −0.25); La 4f, 0.1 electrons at −0.41 eV (−1.21 to −0.05); Y 4d, 2.0 electrons at −0.84 eV (−1.89 to −0.14); Sc 3d, 1.6 electrons at −0.70 eV (−1.56 to −0.11). Energies are from the Fermi level, and states are counted down to −12 eV, or −17 for La 5d, Y 4d and Sc 3d. A shell may have gaps between its marks, and a little weight in a distant band can pull either one far out. The d shells of La, Y and Sc are wide enough to take in part of their neighbours' states, so their counts can be too high. The f shell of La is empty in the free atom, so what is counted in it is mixed in from other states, and depends much on the projection.", "A run for this analysis departs from the ground state's: a moment differs by 0.25 μB. So one of the two isn't converged, or they are in different states. For that reason its figures, which follow, don't count as the crystal's values. States at the Fermi level, per eV and per atom of each element: La 5d 0.729, La 4f 0.145, Y 4d 1.049 and Sc 3d 1.040. So the states there are 21% La 5d, 4% La 4f, 46% Y 4d, 15% Sc 3d and 13% in other orbitals. The d shells of La, Y and Sc are wide enough to take in part of their neighbours' states, so their shares can be too high. The f shell of La is empty in the free atom, so its share depends much on the projection. All the states, of both spins, per eV and atom: 1.143 at the Fermi level. Below it they average 1.439 over 0.3 eV and 1.357 over 1.5 eV, and above it 1.708 and 1.631. Within 1.5 eV of the Fermi level, and averaged over about 0.1 eV, that density is highest (1.99) at the upper end of that range. It is lowest (0.76) at the lower end of that range.", "The remaining notes are on the crystal's structure and ground state.", "The magnetic order is undecided, since the lowest states are too close to rank with confidence.", "In its magnetic order, a distortion shifts atoms by up to 0.07 Å, which is averaged out in the structure that is given."]}, "run_times": {"this_property": ["Our DFT code, r²SCAN single point with density of states, 2 runs (24 atoms, 72 k-points, 420-point k-mesh for the density of states, spin-polarised): 18 to 35 min each on 16 vCPUs (AMD EPYC).", "Our DFT code, r²SCAN single point with density of states, 2 runs (24 atoms, 240 k-points, 420-point k-mesh for the density of states, spin-polarised): 33 to 59 min each on 32 vCPUs (AMD EPYC).", "Together these used 63 vCPU-hours."]}}